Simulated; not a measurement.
{"formula": "Ni2TiS3", "space_group": "P2_1/m", "property": "orbital make-up of the electronic states", "method": {"name": "r²SCAN+rVV10, with Löwdin's projections of the states", "program": "our DFT code", "known_error": "In our tests on 61 crystals, our DFT code and VASP agreed within 0.05 eV on a centre and 1 point on a share nine times in ten, but another choice of orbitals often changes a share by 10 to 60% of itself, and typically moves a centre by 0.1 eV, or by 0.3 for an early metal's d and 0.7 for a metal's p."}, "notes": ["Our DFT code projects the states on free atoms' orbitals, made orthogonal by Löwdin's method, and our own script averages over energy, so counts and shares are approximate.", "A shell's centre is the mean energy of the middle 80% of its filled states, over all its element's atoms, and its marks are the means around their 10% and 90% points. Its count includes its share of the bonds, so a formally empty shell has one too.", "Energies are from the Fermi level, and states are counted down to −12 eV, or −17 for Ti 3d and S 3p. A shell may have gaps between its marks, so its centre is a mean and needn't be a level. Weight in a distant band can pull a mark far out, and the centre too.", "Densities of states are of both spins, and are converged to about 5%, except beside narrow peaks and in dips. Those at the Fermi level are averaged over about 0.1 eV, so beside a steep edge they take in its tail.", "The rest of the states lies in shells that aren't named, such as most elements' outer s, or in no orbital, as between the atoms. Most metals' empty p shells aren't projected on, so their neighbours' counts and shares take in part of that weight.", "The remaining notes are on the crystal's structure and ground state.", "Without a U, r²SCAN+rVV10 can turn an insulating sulfide or selenide with moments into a metal, as r²SCAN did GaV₄S₈ in our tests, though most such metals had no gap in HSE06 either.", "r²SCAN+rVV10 can give a metal moments that are too large, or that the real one lacks, and can choose the wrong order."], "caution": "The crystal's structure or ground state is in some doubt; see the notes after the results.", "values": {"filled_shells": {"Ni 3d": {"electrons_per_atom": 8.7, "centre_eV": -2.12, "lower_mark_eV": -4.6, "upper_mark_eV": -0.6}, "Ti 3d": {"electrons_per_atom": 2.9, "centre_eV": -2.86, "lower_mark_eV": null, "upper_mark_eV": -0.5}, "S 3p": {"electrons_per_atom": 4.6, "centre_eV": -4.2, "lower_mark_eV": -6.1, "upper_mark_eV": -1.1}}, "states_at_the_fermi_level_per_eV_per_atom": 0.45, "mean_states_per_eV_per_atom_in_ranges_from_the_fermi_level": {"−1.5 to 0 eV": 1.04, "−0.3 to 0 eV": 0.67, "0 to 0.3 eV": 0.54, "0 to 1.5 eV": 0.35}, "shares_at_the_fermi_level_percent": {"Ni 3d": 51, "S 3p": 33, "Ti 3d": 12, "the rest": 4}, "states_at_the_fermi_level_per_eV_per_atom_of_its_element": {"Ni 3d": 0.69, "Ti 3d": 0.33, "S 3p": 0.3}}, "structure": {"cell": {"a": 6.424, "b": 3.466, "c": 9.177, "beta": 98.41}, "sites": [["Ni", "2e", 0.0734, 0.25, 0.4191], ["Ni", "2e", 0.6062, 0.25, 0.0813], ["Ti", "2e", 0.2197, 0.25, 0.7046], ["S", "2e", 0.556, 0.25, 0.8336], ["S", "2e", 0.7407, 0.25, 0.4924], ["S", "2e", 0.9511, 0.25, 0.1755]], "relaxed_in": "r²SCAN+rVV10", "starting_structure": "a calculated one from the Alexandria database"}, "ground_state": {"method": "r²SCAN+rVV10", "program": "our DFT code", "energy_above_hull_meV_per_atom": 108, "magnetic_order": "antiferromagnetic", "kind_of_order_is_decided_in_this_method": false}, "notes_on_the_results": {"notes": ["Part of Ti 3d lies far down, among the s bands, which pull its lower mark down to −7.8 eV, so that isn't given as a value.", "Within 1.5 eV of the Fermi level the density of states, per eV and atom and averaged over about 0.1 eV, is highest (1.38) at −1.30 eV. It stays above half of that from −2.88 to −0.18 eV, which reaches beyond those 1.5 eV. Within 1.5 eV of the Fermi level it is lowest (0.11) at +0.80 eV.", "The remaining notes are on the crystal's structure and ground state.", "The magnetic order is undecided, since the lowest states are too close to rank with confidence."]}, "run_times": {"this_property": ["Our DFT code, r²SCAN+rVV10 single point with density of states (24 atoms, 160 k-points, 798-point k-mesh for the density of states, spin-polarised): 2.8 min on 16 vCPUs (AMD EPYC)."]}}